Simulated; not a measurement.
{"formula": "BaFeIrO6", "space_group": "P312", "property": "magnetic ground state among collinear orders", "method": {"name": "r²SCAN+U (U = 2.5 eV on Fe)", "program": "The DFT code, and the DFT code for spin–orbit coupling, in r²SCAN's locally collinear form", "known_error": "On oxides and halides with a U in our tests, it told rightly whether a magnet has a net moment or is an antiferromagnet in 158 of 184, missed measured ordered moments by 0.3 μB on average, and gave an order to 10 of 11 that really have none. Its competing phases and elements may have used one too. Put on one zero, their energies agreed within 0.13 meV per atom in nine of ten, but about one magnetic run in fifty ended in another state."}, "notes": ["The moments are spins alone, and a site's is that within a sphere whose radius is about 0.4 of its atom's shortest bond. That holds only a third to three quarters of a 4d or 5d ion's spin.", "The values with spin–orbit coupling rest on a further run, with no atom moved and the spins started along c. All the others leave it out.", "The magnetic orders were compared without spin–orbit coupling, which is strong on Ir, and can change which is lowest."], "caution": "Some of these results are doubtful; see the notes after them.", "structure": {"cell": {"a": 5.245, "c": 5.638}, "sites": [["Ba", "1a", 0, 0, 0], ["Fe", "1d", "1/3", "2/3", 0.5], ["Ir", "1f", "2/3", "1/3", 0.5], ["O", "6l", 0.4005, 0.0134, 0.6927]], "relaxed_in": "r²SCAN+U (U = 2.5 eV on Fe)", "starting_structure": "a calculated one from the Alexandria database"}, "values": {"magnetic_order": "antiferromagnetic", "kind_of_order_is_decided_in_this_method": false, "net_moment_μB_per_formula_unit": 0.0, "site_moments_μB": {"Fe": [3.83, -3.83], "Ir": [0.65, -0.65], "O": [0.08, -0.08, 0.02, -0.02]}, "with_spin_orbit": {"sizes_of_spin_moments_μB": {"Fe": 3.83, "Ir": 0.61}}, "without_it_on_the_same_k_points": {"sizes_of_spin_moments_μB": {"Fe": 3.84, "Ir": 0.66}}, "list_of_orders": [{"order": "the ground state's order (spins opposed in all of the Fe–Ir pairs at 3.02 Å, all at 3.04 Å and all of the Fe–Fe pairs at 5.64 Å)", "energy_meV_per_magnetic_atom": -118}, {"order": "Fe opposed to Ir (spins opposed in all of the Fe–Ir pairs at 3.02 Å, all at 3.04 Å and none of the Fe–Fe pairs at 5.64 Å)", "energy_meV_per_magnetic_atom": -118}, {"order": "spins opposed in all of the Fe–Ir pairs at 3.02 Å, none at 3.04 Å and none of the Fe–Fe pairs at 5.64 Å", "energy_meV_per_magnetic_atom": -87}, {"order": "parallel spins", "energy_meV_per_magnetic_atom": 0}]}, "ground_state": {"method": "r²SCAN+U", "program": "The DFT code, and the DFT code for spin–orbit coupling, in r²SCAN's locally collinear form", "energy_above_hull_meV_per_atom": 63}, "notes_on_the_results": {"notes": ["By their coarse meshes of k-points, the list's energies can be several meV off.", "The magnetic order is undecided, since the lowest states are too close to rank with confidence. One of them has a net moment of 3.0 μB per formula unit, and the values are for another. Spins are opposed in all of the Fe–Ir pairs at 3.03 Å.", "This is the lowest state found from 20 collinear starts. The list's distances and energies, per Fe or Ir atom, are from rougher runs with fewer k-points, on one structure close to the final one. With the two compared states relaxed and with the full k-points, this state lies 86 meV per Fe or Ir atom below parallel spins. The list leaves out further states, from −53 up.", "Parallel spins weren't found with it split alike, so the difference between the two isn't a coupling of spins alone.", "A distortion to a lower symmetry strains the crystal by up to 2.0% and shifts atoms by up to 0.07 Å, which is averaged out in the structure that is given. Before that averaging, Fe has 6 O (2 at 1.96, 2 at 1.97 and 2 at 2.05 Å); Ir has 6 O (2 at 1.86 and 4 at 1.92 Å).", "The electrons with a U may settle in several states, and this is the lowest that a search found in this cell.", "The crystal comes out as a metal with its U, which suits insulators: a U favours moments, and an order of charges or orbitals that would open a gap can be missed.", "That build's U acts on slightly different orbitals, and its runs started from the ground state's moments, but not from its filling of the orbitals. The spins' common axis was held where it started, and another may be lower in energy. Of the runs with and without the coupling, the DFT code warned, as it usually does for a metal with a U, that a state with another order of spins, orbitals or charges may be lower and have a gap.", "With spin–orbit coupling, Ir's spin density can point many ways within each atom, and r²SCAN has no unique form for that. The run with it takes the locally collinear form, which follows the spin's direction at each point. The gap and Ir's spin can depend strongly on that choice, and on the code. The projected form, which is the DFT code's default and takes only the spin along one axis, tends to give narrower gaps, and the multicollinear form wider ones. None is known to be the most accurate.", "The integral of the spin density's size, whatever its direction, is 5.67 μB per formula unit with the coupling and 5.77 without it."]}}